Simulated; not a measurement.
{"formula": "La2SnCl2", "space_group": "P-3m1", "property": "refractive index and optical absorption", "method": {"name": "r²SCAN+rVV10 by independent particles, moved to HSE06's gap, without excitons, local fields, phonons or spin–orbit coupling", "program": "dft", "known_error": "In our tests on 54 crystals with direct gaps over 1.2 eV, it missed the refractive index measured below the gap by 3% on average, while Abbe numbers were about a quarter too high, and absorption near the edge was often only half the measured."}, "notes": ["r²SCAN+rVV10 misplaces the f levels of La, so the transitions from or to them are unreliable."], "caution": "Some of these results are doubtful; see the notes after them.", "structure": {"cell": {"a": 4.678, "c": 8.047}, "sites": [["La", "2d", "1/3", "2/3", 0.2236], ["Sn", "1a", 0, 0, 0], ["Cl", "2d", "1/3", "2/3", 0.6177]], "relaxed_in": "r²SCAN+rVV10", "starting_structure": "a calculated one from the Alexandria database"}, "values": {"refractive_index_at_long_wavelengths": 3.34, "electronic_permittivity": 11.2, "refractive_index_at_589_nm": 3.11, "refractive_index_at_589_nm_by_polarisation": {"across c": 2.18, "along c": 4.49}, "birefringence_at_long_wavelengths": 0.428, "birefringence_at_589_nm": 2.303, "abbe_number": null, "onset_of_direct_absorption_at_1_per_μm_eV": 1.06, "onset_above_band_gap_eV": 0.39, "onset_of_direct_absorption_at_10_per_μm_eV": 1.22, "direct_absorption_at_589_nm_per_μm": 30, "efficiency_of_an_ideal_solar_cell_0.5_μm_thick_by_direct_absorption_percent": 16.0}, "ground_state": {"method": "r²SCAN+rVV10", "program": "dft", "energy_above_hull_meV_per_atom": 24, "magnetic_order": "none"}, "notes_on_the_results": {"notes": ["Every transition is moved up by 0.20 eV, which makes the least direct gap 1.06 eV, as in HSE06. The band gap in HSE06 is 0.67 eV, and without phonons nothing is absorbed between the two.", "The transition across r²SCAN+rVV10's least direct gap, at M, is allowed: its Kane energy 2|p|²/m is 1.19 eV, as a mean over polarisations (1.8 across c and 0.00 along c).", "Some polarisation reaches 1 per μm at 1.06 eV, and at 1.35 eV all of them do, a spread of 0.29 eV. By axis, it is first reached at 1.06 eV across c and 1.35 eV along c.", "Up to 8 eV, the mean ε₂, smoothed by 0.1 eV, has peaks of 13 at 1.6 eV, 8.1 at 4.3 eV and 6.6 at 6.2 eV.", "Light of 589 nm lies above the direct gap, so the index there is the real part of a complex one, which we haven't tested and which can change fast with the wavelength. The mean index rises by 0.1061 from 656 to 486 nm, for an Abbe number of 19.9, which doesn't count, since the crystal absorbs at or near those wavelengths.", "Sunlight (AM1.5G) offers 61.1 mA/cm² above the band gap of 0.67 eV, of which a film 500 nm thick on a mirror, with no reflection at its front, absorbs 45.0 by direct transitions. With only the radiative loss of a perfect absorber with that gap, a film's efficiency would be 16.0%. With so indirect a gap a real film also absorbs with a phonon's help, as silicon does, and could be far more efficient.", "Spin–orbit coupling, which is left out, narrows the band gap by 0.09 eV, but hardly changes the least direct one.", "The onsets share the error of HSE06's gap. In our tests on 27 semiconductors to which it gave under 1 eV, HSE06 missed the measured gap by 0.2 eV on average.", "The remaining notes are on the crystal's structure and ground state.", "At its size, the gap in r²SCAN+rVV10 is typically 20 to 40% too narrow, by our tests, and can be under half the real one."]}, "run_times": {"this_property": ["HSE06 single point with band energies (5 atoms, 144 k-points, bands at 1 k-point): 15 s on 16 vCPUs (Intel Xeon).", "r²SCAN+rVV10 single point with independent-particle optics (5 atoms, 243 k-points, 77 bands, k·p interpolation between the k-points): 27 s on 4 vCPUs (Intel Xeon).", "r²SCAN+rVV10 single point with independent-particle optics (5 atoms, 243 k-points, 1 k-point for the optics, 33 empty bands): 12 s on 4 vCPUs (Intel Xeon).", "Together these used 6.6 vCPU-minutes."]}}